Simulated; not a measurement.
{"material": "amorphous SiO₂/largely crystalline HfO₂ with an oxide layer of 50% Mo and 50% Ta", "family": "dipole layers between amorphous silica and largely crystalline hafnia", "design": {"dopant": "Mo", "codopant": "Ta", "share": 50}, "added_cations_1e14_per_cm2": {"Mo": 3.63, "Ta": 3.63}, "method": "Learned potentials made this structure. NEP89 quenched the two films, and PET-MAD relaxed them, and then, with every mass set to 25 u, melted the middle of the stack at 5000 K, held it at 3200 K for 4.5 ps, cooled it to 1400 K in 9 ps and then to 100 K, and relaxed it. r²SCAN at 500 eV (PAW, Γ point, dipole correction) then relaxed it for up to 12 steps, towards 0.12 eV/Å. Atoms tagged 0 stayed where the potentials put them, and those tagged 2 moved as one body. The undoped stacks' and crystalline oxides' values were calculated beforehand in the DFT code, with the same PAW files. A threshold shift is the vacuum step of a blank, which is the same stack with a layer of HfO₂, less this stack's.", "check_against_measurements": "This method missed its check: for six elements, differences between mean shifts were 0.32 V off, where 0.25 was allowed and predicting no change gives 0.44. That supports a large change's direction, and not its size. The other quantities are unchecked. No measured shift was compared for Mo.", "limits": "There is no silicon channel, gate metal or fixed charge, and the layer was put at the interface by hand. The potentials have no explicit long-range electrostatics. PET-MAD's energies favour large dipoles more than r²SCAN's do, so it probably exaggerates differences between layers. The slab's free faces can set its gap. The melt's height is fixed by an assumed volume for each oxide, which the added thickness mostly repeats.", "note": "This is one small glass. Its step scatters from glass to glass by 0.6 to 1.2 V, depending on the layer, so only the mean of many is a prediction. A state's shares are as the DFT code divides it among the atoms, and another division would give other shares.", "zero_of_the_shifts": "The blank only adds HfO₂ to HfO₂, which should shift nothing, yet its vacuum step lies 0.26 ± 0.05 V from that of the stack with no layer, for an unknown cause. So the zero of these shifts is unsure by about that much, and those from the blank were mostly more negative than the measured ones.", "threshold_shift_of_all_cells_V": {"mean": -0.344, "standard_error": 0.074, "cells": 125, "mean_from_the_stack_with_no_layer": -0.078}, "r2SCAN": {"vacuum_step_hafnia_less_silica_eV": -0.134, "slab_gap_eV": 1.628, "highest_filled_state_shares": {"O": 0.95, "Si": 0.0, "Hf": 0.05, "Mo": 0.0, "Ta": 0.0}, "lowest_empty_state_shares": {"O": 0.39, "Si": 0.02, "Hf": 0.0, "Mo": 0.55, "Ta": 0.04}, "threshold_shift_V": -0.893, "largest_force_left_eV_per_angstrom": 0.086, "dopants": {"Mo": {"effective_coordination_number": 4.06, "oxygen_bond_angstrom": 1.778, "share_of_its_oxygens_on_Si": 0.24, "share_of_its_oxygens_on_Hf": 0.35}, "Ta": {"effective_coordination_number": 4.91, "oxygen_bond_angstrom": 1.926, "share_of_its_oxygens_on_Si": 0.42, "share_of_its_oxygens_on_Hf": 0.21}}, "Si_O_Si_bridges": 42, "oxygens_on_one_Si": 12, "O_O_bonds": 0}, "structure_from_the_learned_potentials": {"cell_angstrom": [10.5, 10.5, 30.0], "elements": "O Si O Si O O O O O O Si O Si O O O O Si O Si O O O Si O O Si O O O O Si Si Si O O Si O Si O O O O O O O Si Si Si O Si O Si Si O Si O O O O Si O Si Si O O O O O O Si O O Hf O O O O O O O Hf O O Hf O O Hf Hf Hf Hf O O O O O Hf O O O O O Hf O Hf Hf Hf O Hf O Hf Hf O O O Hf O Hf Hf O O O O Hf O O O O O O Hf O O Hf O O Hf O O Hf Hf O O O O Mo O O O O O Ta Ta O O O O O Ta O O O Mo O O Mo O O O Ta O O Mo O", "tags": "100011000101101101011011100110011111000111001110001001111000010000000100112112122211122211122211212112212121122112112112212212222112221121122211111111111111111111111111111111", "positions_angstrom": [[1.596, 3.605, 9.663], [8.499, 0.38, 6.282], [6.005, 5.307, 7.874], [9.253, 5.872, 6.817], [6.015, 2.338, 11.791], [6.964, 3.546, 9.733], [2.183, 1.842, 8.063], [8.112, 10.235, 7.725], [0.698, 2.908, 6.142], [6.287, 8.889, 9.033], [9.8, 2.844, 6.989], [8.964, 5.609, 10.5], [1.023, 2.163, 9.147], [5.594, 0.103, 7.256], [3.479, 2.866, 11.568], [8.392, 1.744, 11.361], [1.512, 9.627, 7.731], [6.81, 8.321, 10.443], [10.091, 1.973, 8.326], [9.362, 6.968, 9.679], [2.558, 5.214, 11.346], [7.318, 10.379, 5.27], [6.61, 1.001, 9.561], [4.825, 3.174, 12.446], [4.614, 2.441, 13.871], [7.854, 5.862, 5.985], [1.434, 7.113, 5.968], [10.178, 0.716, 12.848], [2.687, 8.378, 9.732], [1.994, 0.681, 5.702], [9.397, 4.352, 7.356], [0.82, 0.354, 11.757], [8.61, 1.131, 12.859], [2.973, 3.957, 10.436], [4.895, 10.4, 13.421], [5.853, 5.768, 14.867], [5.011, 2.874, 6.067], [5.503, 6.865, 5.767], [4.252, 7.87, 5.775], [8.418, 8.132, 10.31], [0.603, 9.394, 11.179], [0.893, 1.319, 10.492], [9.069, 6.907, 8.08], [4.816, 9.271, 5.059], [0.427, 7.17, 10.015], [5.128, 4.767, 12.554], [7.038, 2.154, 10.576], [2.5, 8.381, 8.123], [2.096, 2.129, 6.458], [8.59, 2.023, 6.26], [1.488, 8.104, 10.817], [5.71, 4.23, 5.486], [5.738, 3.947, 8.75], [9.35, 5.454, 12.069], [6.223, 6.934, 11.141], [6.258, 9.632, 13.037], [10.174, 6.695, 12.731], [1.685, 7.072, 7.587], [0.053, 6.23, 5.849], [9.991, 10.393, 5.976], [1.025, 9.971, 6.201], [4.309, 4.171, 9.525], [6.66, 10.376, 8.438], [6.28, 5.552, 6.273], [3.852, 8.416, 7.242], [5.303, 1.534, 5.185], [3.381, 3.003, 6.033], [5.571, 2.79, 7.612], [1.128, 8.597, 5.373], [0.037, 4.364, 12.304], [5.718, 0.02, 5.632], [2.946, 6.941, 5.282], [2.502, 0.454, 19.198], [4.797, 9.385, 19.489], [6.456, 9.283, 23.121], [6.305, 8.126, 19.116], [9.926, 10.463, 19.44], [6.454, 4.036, 23.123], [6.994, 5.204, 20.149], [8.207, 3.71, 24.934], [8.206, 8.962, 24.934], [4.704, 5.151, 23.416], [4.76, 2.735, 21.151], [7.933, 3.206, 16.934], [9.962, 1.556, 20.776], [9.955, 9.284, 23.118], [1.213, 1.268, 24.881], [8.205, 10.399, 23.408], [4.808, 4.194, 19.72], [2.947, 1.64, 20.86], [1.358, 4.214, 19.581], [9.958, 1.31, 22.927], [4.707, 1.268, 24.88], [2.952, 4.037, 23.123], [1.475, 4.812, 17.361], [8.208, 2.721, 20.773], [4.707, 10.398, 23.409], [0.457, 7.439, 18.936], [1.203, 3.708, 24.941], [4.66, 8.017, 21.067], [6.278, 2.898, 19.109], [6.456, 6.56, 22.932], [2.955, 7.814, 24.513], [8.88, 5.601, 18.078], [2.955, 2.561, 24.508], [8.097, 9.374, 19.585], [9.956, 2.564, 24.509], [7.916, 5.357, 12.87], [1.138, 9.286, 19.766], [1.201, 8.961, 24.935], [1.205, 5.149, 23.416], [8.082, 3.917, 19.037], [6.522, 0.146, 19.348], [2.958, 1.314, 22.921], [8.355, 2.309, 13.994], [1.911, 7.068, 17.722], [4.701, 3.708, 24.937], [6.416, 6.982, 20.843], [2.882, 6.889, 20.876], [9.958, 4.033, 23.122], [8.198, 1.271, 24.878], [1.428, 5.33, 21.2], [1.212, 6.521, 24.885], [1.204, 10.4, 23.408], [9.48, 0.972, 16.3], [2.96, 6.564, 22.929], [2.954, 9.289, 23.126], [9.955, 6.56, 22.931], [8.207, 6.52, 24.887], [0.391, 7.014, 16.297], [6.476, 1.574, 20.78], [6.454, 1.311, 22.922], [4.707, 8.958, 24.934], [6.456, 7.812, 24.513], [1.2, 2.7, 20.98], [8.187, 0.241, 21.285], [9.956, 7.816, 24.51], [4.632, 5.467, 21.25], [8.105, 7.984, 20.952], [6.453, 2.563, 24.506], [8.207, 5.15, 23.414], [4.706, 6.518, 24.891], [4.399, 10.159, 17.571], [4.597, 0.201, 21.103], [1.97, 5.106, 14.401], [3.325, 1.032, 13.832], [8.23, 6.842, 15.677], [2.067, 7.5, 12.211], [1.204, 0.25, 21.308], [8.721, 8.599, 17.762], [7.631, 10.455, 13.393], [6.29, 6.244, 12.932], [1.404, 5.752, 12.758], [3.722, 6.895, 16.443], [1.594, 9.267, 17.305], [2.05, 2.064, 16.837], [2.992, 8.292, 19.154], [6.287, 8.067, 13.569], [1.829, 3.701, 15.909], [10.418, 3.527, 15.522], [3.832, 4.071, 16.021], [1.45, 8.168, 21.288], [4.805, 5.531, 16.29], [10.043, 3.253, 19.173], [6.371, 9.503, 11.438], [9.23, 7.036, 17.03], [5.593, 5.238, 17.821], [2.295, 0.335, 12.491], [3.086, 3.149, 19.342], [2.692, 0.231, 17.279], [3.058, 0.086, 15.272], [2.164, 2.302, 14.288], [8.983, 2.469, 15.734], [2.944, 5.734, 19.114]]}, "structure_after_r2SCAN": {"cell_angstrom": [10.5, 10.5, 30.0], "elements": "O Si O Si O O O O O O Si O Si O O O O Si O Si O O O Si O O Si O O O O Si Si Si O O Si O Si O O O O O O O Si Si Si O Si O Si Si O Si O O O O Si O Si Si O O O O O O Si O O Hf O O O O O O O Hf O O Hf O O Hf Hf Hf Hf O O O O O Hf O O O O O Hf O Hf Hf Hf O Hf O Hf Hf O O O Hf O Hf Hf O O O O Hf O O O O O O Hf O O Hf O O Hf O O Hf Hf O O O O Mo O O O O O Ta Ta O O O O O Ta O O O Mo O O Mo O O O Ta O O Mo O", "tags": "100011000101101101011011100110011111000111001110001001111000010000000100112112122211122211122211212112212121122112112112212212222112221121122211111111111111111111111111111111", "positions_angstrom": [[1.609, 3.623, 9.652], [8.499, 0.38, 6.282], [6.005, 5.307, 7.874], [9.253, 5.872, 6.817], [5.948, 2.354, 11.733], [6.976, 3.561, 9.718], [2.183, 1.842, 8.063], [8.112, 10.235, 7.725], [0.698, 2.908, 6.142], [6.275, 8.907, 9.051], [9.8, 2.844, 6.989], [8.988, 5.656, 10.513], [1.028, 2.175, 9.156], [5.594, 0.103, 7.256], [3.455, 2.936, 11.622], [8.368, 1.832, 11.421], [1.512, 9.627, 7.731], [6.828, 8.372, 10.468], [10.091, 1.973, 8.326], [9.367, 7.008, 9.681], [2.56, 5.273, 11.32], [7.318, 10.379, 5.27], [6.657, 1.014, 9.55], [4.835, 3.238, 12.459], [4.668, 2.529, 13.895], [7.854, 5.862, 5.985], [1.434, 7.113, 5.968], [10.161, 0.776, 12.863], [2.695, 8.408, 9.727], [1.994, 0.681, 5.702], [9.397, 4.352, 7.356], [0.828, 0.411, 11.804], [8.605, 1.226, 12.924], [2.973, 3.989, 10.451], [4.888, 10.474, 13.398], [5.922, 5.876, 14.878], [5.011, 2.874, 6.067], [5.503, 6.865, 5.767], [4.252, 7.87, 5.775], [8.434, 8.186, 10.29], [0.623, 9.454, 11.2], [0.911, 1.359, 10.516], [9.069, 6.907, 8.08], [4.816, 9.271, 5.059], [0.431, 7.239, 10.005], [5.175, 4.824, 12.54], [7.034, 2.176, 10.578], [2.5, 8.381, 8.123], [2.096, 2.129, 6.458], [8.59, 2.023, 6.26], [1.493, 8.164, 10.82], [5.71, 4.23, 5.486], [5.738, 3.947, 8.75], [9.376, 5.523, 12.089], [6.258, 6.99, 11.152], [6.26, 9.714, 13.046], [10.201, 6.778, 12.711], [1.685, 7.072, 7.587], [0.053, 6.23, 5.849], [9.991, 10.393, 5.976], [1.025, 9.971, 6.201], [4.314, 4.166, 9.533], [6.66, 10.376, 8.438], [6.28, 5.552, 6.273], [3.852, 8.416, 7.242], [5.303, 1.534, 5.185], [3.381, 3.003, 6.033], [5.571, 2.79, 7.612], [1.128, 8.597, 5.373], [0.065, 4.436, 12.326], [5.718, 0.02, 5.632], [2.946, 6.941, 5.282], [2.658, 0.692, 19.303], [4.942, 9.629, 19.602], [6.612, 9.558, 23.238], [6.428, 8.355, 19.225], [10.066, 10.685, 19.566], [6.61, 4.311, 23.239], [7.076, 5.437, 20.176], [8.362, 3.985, 25.05], [8.362, 9.236, 25.051], [4.86, 5.425, 23.533], [4.922, 3.003, 21.273], [8.073, 3.372, 17.031], [10.11, 1.802, 20.899], [10.111, 9.559, 23.234], [1.368, 1.542, 24.998], [8.36, 10.674, 23.524], [4.971, 4.423, 19.838], [3.094, 1.899, 20.982], [1.493, 4.441, 19.701], [10.114, 1.584, 23.043], [4.862, 1.542, 24.997], [3.108, 4.312, 23.24], [1.579, 4.971, 17.434], [8.344, 2.982, 20.897], [4.862, 10.673, 23.525], [0.595, 7.694, 19.027], [1.359, 3.983, 25.058], [4.803, 8.288, 21.184], [6.42, 3.103, 19.204], [6.611, 6.835, 23.048], [3.11, 8.089, 24.629], [9.063, 5.798, 18.231], [3.11, 2.836, 24.625], [8.24, 9.6, 19.712], [10.111, 2.838, 24.626], [7.955, 5.43, 12.903], [1.293, 9.539, 19.891], [1.357, 9.236, 25.052], [1.361, 5.423, 23.532], [8.221, 4.114, 19.144], [6.668, 0.373, 19.465], [3.114, 1.589, 23.037], [8.398, 2.4, 14.064], [2.033, 7.307, 17.823], [4.857, 3.983, 25.053], [6.536, 7.216, 20.949], [3.027, 7.13, 20.984], [10.114, 4.308, 23.238], [8.354, 1.546, 24.995], [1.586, 5.583, 21.299], [1.367, 6.795, 25.001], [1.36, 10.675, 23.524], [9.622, 1.154, 16.373], [3.116, 6.839, 23.045], [3.11, 9.563, 23.243], [10.111, 6.834, 23.048], [8.363, 6.794, 25.003], [0.504, 7.21, 16.404], [6.621, 1.808, 20.902], [6.609, 1.585, 23.039], [4.862, 9.232, 25.051], [6.612, 8.086, 24.63], [1.346, 2.957, 21.106], [8.335, 0.498, 21.392], [10.111, 8.091, 24.627], [4.776, 5.736, 21.339], [8.235, 8.207, 21.059], [6.609, 2.837, 24.623], [8.363, 5.424, 23.53], [4.861, 6.792, 25.007], [4.559, 10.396, 17.654], [4.746, 0.471, 21.2], [2.016, 5.233, 14.419], [3.345, 1.14, 13.882], [8.32, 6.995, 15.849], [2.094, 7.563, 12.202], [1.359, 0.515, 21.412], [8.842, 8.797, 17.891], [7.612, 10.555, 13.434], [6.324, 6.31, 12.957], [1.435, 5.822, 12.764], [3.788, 7.055, 16.463], [1.753, 9.478, 17.375], [2.165, 2.255, 16.915], [3.135, 8.524, 19.25], [6.3, 8.147, 13.562], [1.914, 3.876, 15.988], [10.501, 3.688, 15.562], [3.905, 4.232, 16.034], [1.613, 8.427, 21.4], [4.872, 5.695, 16.327], [10.189, 3.442, 19.286], [6.425, 9.576, 11.446], [9.356, 7.235, 17.17], [5.673, 5.398, 17.839], [2.262, 0.404, 12.583], [3.232, 3.389, 19.459], [2.843, 0.44, 17.39], [3.163, 0.249, 15.36], [2.218, 2.43, 14.35], [9.074, 2.627, 15.796], [3.051, 5.976, 19.187]]}, "run_times": ["melt and quench of 2 cells with the learned potential PET-MAD, 64 runs (174 atoms): 3,138 to 5,772 s each on 4 vCPUs (AMD EPYC, Intel Xeon).", "r²SCAN relaxation, 128 runs (174 atoms): 139 to 947 s each on 16 vCPUs (AMD EPYC, Intel Xeon).", "HSE06 single point, 4 runs (174 atoms): 534 to 1,585 s each on 16 vCPUs (AMD EPYC, Intel Xeon)."]}